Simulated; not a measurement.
{"film": "amorphous In–W oxide (In:W = 5:1)", "defect": "one added H", "series": "Added H atoms in amorphous In–W oxide (In:W = 5:1), from site to site", "method": "Plane-wave PAW DFT in our DFT code, at the one k-point (¼, ¼, ¼) and at the film's own fixed lattice. r²SCAN found the structures, with the middle of a smooth cutoff at 330 eV in the searches and then at 540 eV. HSE06, DD-PBE0 and HISS are single points at those structures, at 510 eV. DD-PBE0 has 1/ε∞ = 0.258 of exact exchange, by the film's calculated ε∞, and HISS is a double range-separated hybrid. An even number of electrons was relaxed without spin, and then tested for a lower magnetic state in r²SCAN, but in the hybrids' single points only at saddles with a narrow gap, and where W has about a fifth or more of r²SCAN's highest filled level. \"HSE06, relaxed\" is no single point, but has each structure converged again in HSE06. At each charge DFT relaxed starting structures about the site, and for a full shell that stayed there a learned potential proposed more. The lowest form at the site was taken, which needn't be the lowest in the cell. Where hops were searched, it then settled, step by step, into any lower minimum that it reaches with its electrons kept, either over less than 0.2 eV or, if that minimum is no hop away, by a way no higher than its lowest hop. Values are for the settled form unless they say otherwise. No search was made for single electrons on one or two W ions, which r²SCAN may not hold. H was searched throughout one sphere, of radius 3.5 Å about an O, so its forms lie at different places. At +1 it's a hydroxyl. At −1 it was searched as H⁻ on metal, and separately as a hydroxyl beside two electrons that metals trap within 4.2 Å of the H, and a level takes the lower of those in each method unless it says otherwise. That second search mostly began by drawing two metals together as the O between them made way, or by making room for a lone pair on any Sn, Sb or Ge. It had no learned potential, hops or settling, so how fast its form arises is unknown, and charge 0 wasn't started from it. A formation energy has the Fermi level at the conduction edge, counts O from ½O₂ and H from ½H₂ at rest, and has Kumagai and Oba's correction for a charge's images. A level (q/q′) is the Fermi level at which those charges tie. Levels are counted from the same method's conduction edge in the perfect cell, with its atoms at rest, so a negative one is in the gap and a positive one in the band. That edge is at Γ, from a 2×2×2 mesh. Electrons that spread over more than a quarter of the atoms are the band's, and give no value. Atoms' shares and charges, lengths and harmonic wavenumbers are r²SCAN's. A free energy adds the ideal gas and three modes for each atom that comes or goes, and no other change in the film's vibrations or edges. To see whether the glass itself had relaxed, each full shell's form was undone, with any missing O put back in the best of up to 25 holes. A form one hop away wasn't, and may include such a gain. It's the end of one of the lowest few hops, and others may end lower. A metal counts as bonded to O and to H within 2.65 and 2.45 Å for In and 2.55 and 2.25 Å for W. A bond to O is broken or made if it passes that by 0.15 Å on both sides. Coordinates are in Å from the O, the vacant site, the H or the middle of two H.", "film's_making": "The film is modelled by 6 cubic and periodic cells of 165 atoms, with no surface and no hydrogen of their own. They're fully oxidised (In at +3, W at +6), so no cation dopes them, and they have no carriers. A learned potential cooled each from a melt, at 30 K/ps from 1,900 to 700 K, at no pressure. Its cations began mixed at random, and cells so small can't show whether they would separate. r²SCAN relaxed the cells to zero pressure, though a cube keeps a shear stress, mostly of 1 to 2 GPa, and aged them: it put a vacancy (neutral, and +2) or a proton at each O, or a hydride beside each metal atom, relaxed, undid that and relaxed again, and kept forms that were over 0.04 eV lower with no O–O or metal–metal bond. A wider search can still find lower ones. A sputtered or ALD film isn't made so, and its structure may differ.", "known_errors": "A random sample of defects was repeated, across some tens of amorphous oxides of In or Sn with various other cations. At the same structures, 34 r²SCAN levels differed in VASP by 0.03 eV, and 70 formation energies by 0.05 (root mean squares; 2 and 4% of the gap). From each method's conduction edge, 136 levels lay on average 0.53 eV higher in r²SCAN than in the RPA with G₀W₀'s edge, and 0.38 higher in HSE06 (20 and 14% of G₀W₀'s gap). DD-PBE0's and HISS's differed from the RPA's by 2 and 4% of it (root mean squares), though their gaps are 19 and 23% wider. None of those was a one-electron level, or that of a hydroxyl's own search. At 16 sites in ten oxides with other cations than In, Ga and Zn, about 50% more starts were added to r²SCAN's search for a hydroxyl at −1. Fourteen kept their energy within 0.05 eV. One came out 0.09 eV higher, and one 0.74 lower, which lowers its level by about a third of r²SCAN's gap. The following tests are of the same methods in amorphous In–Ga–Zn oxides. At 34 sites r²SCAN's search was repeated with twice the effort and another seed. Of their 60 forms, 49 kept their energy within 0.05 eV. Seven came out lower, by up to 0.4 eV (about 30% of r²SCAN's gap), and four higher, by up to 0.75. Forms in five compositions were relaxed again in cells eight times as large, in r²SCAN at the lower cutoff and with no new search. Some bare vacancies then gave their electrons to the band, and fell by 0.4 to 1.5 eV (30% of r²SCAN's gap or more), so the small cell can hold forms that a film wouldn't. They were all three neutral ones whose filled level lay within 0.3 eV of the conduction edge, three of 13 from there to 0.7, and seven of nine at +1 within 0.6, but none of 13 deeper forms. With electrons kept at the defect, 39 levels moved by 0.05 eV (root mean square; 4% of that gap), and 81 formation energies by 0.06, but 20 others, in which more than five atoms move over 0.5 Å, by 0.18 (15%). Those tests were made before the hydroxyl was searched at −1. With about twice the starts its energy stayed within 0.05 eV at 17 of 24 sites, fell at six, by up to 0.3 eV (about 25% of r²SCAN's gap), and rose at one, by 0.4. A site then also starts from the whole cell's other minima, which lowered about one in eight, by a median of 0.3 eV and up to 1.2. Others may be missed by as much. In cells eight times as large, 20 forms with two electrons trapped beside one H were relaxed again too. Five of the nine whose filled level lay over r²SCAN's conduction edge or within 0.3 eV of it gave them to the band, but none of 11 deeper ones. With their electrons kept, their levels moved by 0.05 eV (root mean square; 3% of r²SCAN's gap). With the hydroxyl, 13 r²SCAN levels differed in VASP by 0.02 eV (2% of the gap), and 11 lay on average 0.57 eV over the RPA's, HSE06's 0.36 over, DD-PBE0's 0.04 under and HISS's 0.06 over (19, 12, 1 and 2% of G₀W₀'s gap). The correction for images puts its whole charge at the H, which by a model of two point charges lowers its level by about 0.02 eV.", "lab_check": "Nothing that this method gives for defects in this film has been checked against measurements. Against six measured amorphous oxides with Sn or Mg, HSE06's gaps were on average 31% too narrow, and HISS's and DD-PBE0's 12 and 15% off (root mean squares). What follows is of the same method in oxides of In, Ga and Zn alone. We found no measured thermodynamic level or formation energy of this defect in an amorphous film, so those and their trends with composition are unchecked. r²SCAN and HSE06 make H a shallow donor in crystalline ZnO, In₂O₃ and β-Ga₂O₃, as H or muonium is observed to be, while DD-PBE0 and HISS put its (+1/−1) level 0.3 eV under β-Ga₂O₃'s conduction edge. In dense amorphous InGaZnO₄ each method makes the lowest H⁺ stabler than the lowest H⁻ up to the conduction edge, in all eight cells, and in HSE06 no neutral atom was stable at any of 58 sites, as measured carriers and muons imply. A hydroxyl beside two trapped electrons, which was searched after that check, is stabler than the cell's lowest H⁺ at the edge in one of them in DD-PBE0 and HISS, and in none in r²SCAN or HSE06. With no bar set, H⁻'s filled level there (at the 50 or so sites where it stood out from the valence band) was on average 27% shallower in HSE06 than a measured state that grows with H but may be OH's, and 3 to 6% deeper in HISS and DD-PBE0. Five of hydrogen's harmonic wavenumbers in crystalline ZnO and In₂O₃ were 5.3% from measured ones in r²SCAN (root mean square, with the stretches' anharmonicity taken out), which just misses our bar of 5%. HSE06's gap of amorphous InGaZnO₄ is 21% under measured ones, and DD-PBE0's and HISS's are 8 to 9% over.", "cell": {"atoms": "In50 W10 O105", "side_Å": 13.17, "film's_density_g/cm³": 6.73}, "site": "cell 6, site 117, an O that was chosen at random, apart from its cell's others", "cell's_gap_eV": {"r²SCAN": 1.83, "HSE06": 2.83, "DD-PBE0": 3.62, "HISS": 3.72, "HSE06, relaxed": 2.87}, "calculated_static_permittivity_in_the_correction": 15.1, "charges": [{"charge": "+1", "starting_structures": "61, of which 11 went to another place or bonding", "hydrogen_is": "a hydroxyl", "hydrogen": [{"nearest_O_Å": 0.996, "next_O_Å": 1.57, "between_those_O_Å": 2.56, "nearest_O's_metals": "In at 2.21 Å (5 O), In at 2.23 Å (6 O), In at 2.24 Å (6 O)", "Bader_charge_e": 0.61}], "from_the_chosen_site_Å": 3.24, "film's_change": {"furthest_move": "O by 0.34 Å"}, "atoms_within_3.5_Å_xyz": "H 0.00 0.00 0.00; O 0.82 0.20 0.52; O -1.27 -0.33 -0.85; In -0.36 0.56 2.38; O 1.22 -0.24 -2.17; In 1.69 1.52 -1.07; O -1.45 1.81 1.01; W -0.41 -1.18 -2.21; O 0.45 -2.46 -0.71; In 1.62 -1.80 0.97; O -0.37 2.43 -1.53; In -3.00 0.30 0.33; O -2.12 -0.85 2.00; O 1.00 2.99 0.55; O 1.01 -1.04 2.88; W -0.83 3.35 0.14", "H's_wavenumbers_cm⁻¹": [3064, 1198, 998], "formation_energy_eV": {"r²SCAN": -0.72, "HSE06": -0.63, "DD-PBE0": -0.29, "HISS": -0.39, "HSE06, relaxed": -0.59}, "of_which_the_images'_correction_in_r²SCAN_eV": 0.09, "to_add_for_a_free_energy_eV": {"for its H, against 0.05 bar of H₂": {"100 °C": 0.44, "250 °C": 0.57}}}, {"charge": "0", "searched_without": "any start from the hydroxyl beside trapped electrons, which with one electron may be a form too, and the lowest", "starting_structures": "2, of which 1 trapped their charge elsewhere in the film and 1 gave electrons to the conduction band", "no_form": "r²SCAN found none here, and the hybrids weren't tried."}, {"charge": "−1", "searched_as": "H⁻ on metal", "starting_structures": "45, of which 6 went to another place or bonding and 11 gave electrons to the conduction band", "hydrogen_is": "H on metal", "hydrogen": [{"nearest_O_Å": 2.681, "its_metals": "In at 1.96 Å (5 O), In at 2.04 Å (5 O)", "Bader_charge_e": -0.44}], "from_the_chosen_site_Å": 3.21, "film's_change": {"furthest_move": "In by 0.69 Å", "move_over_0.5_Å": "1 In and 1 O", "bonds_broken": "2 In–O", "bonds_made": "2 In–O"}, "atoms_within_3.5_Å_xyz": "H 0.00 0.00 0.00; In 0.59 -1.25 1.39; In -0.87 1.38 -1.22; O -2.32 1.29 0.35; O 2.40 -1.26 0.19; O -2.18 -0.34 -1.65; O 0.12 -2.93 -0.04; O -0.29 2.93 0.47; O 0.94 2.27 -1.72; O 0.59 0.20 3.01; O 0.08 -1.74 -2.67; O 2.54 1.99 0.40; O -2.79 -1.51 0.71; In 1.69 -2.38 -1.43", "H's_wavenumbers_cm⁻¹": [1208, 705, 655], "highest_filled_Kohn–Sham_level_with_over_8%_on_H,_where_near_or_over_the_valence_edge_eV": {"r²SCAN": -1.78, "HSE06": -2.56, "DD-PBE0": -3.34, "HISS": -3.35, "HSE06, relaxed": -2.57}, "formation_energy_eV": {"r²SCAN": 0.6, "HSE06": 0.53, "DD-PBE0": 0.18, "HISS": 0.17, "HSE06, relaxed": 0.48}, "of_which_the_images'_correction_in_r²SCAN_eV": 0.09, "to_add_for_a_free_energy_eV": {"for its H, against 0.05 bar of H₂": {"100 °C": 0.27}}}, {"charge": "−1", "searched_as": "a hydroxyl beside two trapped electrons", "starting_structures": "94, of which 29 went to another place or bonding, 30 gave electrons to the conduction band and 16 trapped their charge elsewhere in the film", "hydrogen_is": "a hydroxyl", "hydrogen": [{"nearest_O_Å": 0.976, "next_O_Å": 1.97, "between_those_O_Å": 2.63, "nearest_O's_metals": "In at 2.09 Å (6 O), In at 2.27 Å (6 O), In at 2.49 Å (4 O)", "Bader_charge_e": 0.61}], "trapped_electrons": {"of_the_highest_filled_level": "In with 3 O has 26% (and gains 0.74 e), In with 4 O has 13% (and gains 0.32 e)", "closest_of_those_metals": "In–In at 3.16 Å, against 3.46 in the perfect film"}, "from_the_chosen_site_Å": 3.03, "film's_change": {"furthest_move": "O by 2.09 Å", "move_over_0.5_Å": "2 O and 2 In", "bonds_broken": "4 In–O", "bonds_made": "3 In–O"}, "atoms_within_3.5_Å_xyz": "H 0.00 0.00 0.00; O -0.23 -0.53 0.79; O -1.28 0.36 -1.45; In -2.21 -1.08 -0.20; O 2.12 1.14 -0.58; In 1.09 -2.00 1.49; O 0.49 2.35 1.55; W 2.08 1.62 1.15; O 1.93 0.25 2.27; O -2.68 0.55 1.28; In -1.17 0.65 2.77; O 0.39 -2.54 -2.02; In -2.29 2.18 -1.33", "H's_wavenumbers_cm⁻¹": [3544, 847, 837], "trapped_electrons'_Kohn–Sham_level_eV": {"r²SCAN": -0.84, "HSE06": -1.38, "DD-PBE0": -2.1, "HISS": -1.84, "HSE06, relaxed": -1.54}, "formation_energy_eV": {"r²SCAN": 0.41, "HSE06": 0.34, "DD-PBE0": 0.01, "HISS": 0.19, "HSE06, relaxed": 0.3}, "of_which_the_images'_correction_in_r²SCAN_eV": 0.07, "to_add_for_a_free_energy_eV": {"for its H, against 0.05 bar of H₂": {"100 °C": 0.44}}, "relaxed_at_+1,_in_r²SCAN_at_the_lower_cutoff": {"over_the_form_given_at_+1_eV": 1.04, "film's_furthest_atom_from_its_first_place_Å": 1.71}}], "level_(+1/−1)_from_the_conduction_edge_eV": {"r²SCAN": 0.57, "HSE06": 0.49, "DD-PBE0": 0.15, "HISS": 0.28, "HSE06, relaxed": 0.44}, "that_level_with_each_form_at_−1_eV": {"searched as H⁻ on metal": {"r²SCAN": 0.66, "HSE06": 0.58, "DD-PBE0": 0.23, "HISS": 0.28, "HSE06, relaxed": 0.53}, "searched as a hydroxyl beside two trapped electrons": {"r²SCAN": 0.57, "HSE06": 0.49, "DD-PBE0": 0.15, "HISS": 0.29, "HSE06, relaxed": 0.44}}, "stable_charge_at_the_conduction_edge,_before_any_hop": {"r²SCAN": "+1", "HSE06": "+1", "DD-PBE0": "+1", "HISS": "+1", "HSE06, relaxed": "+1"}, "those_methods_agree_on_it": true, "notes": ["In the second form at −1, a start whose charge was trapped further off, and so doesn't count as this defect's, lay 0.2 eV lower in the search.", "In the second form at −1, the film doesn't go back once the defect is undone, but in r²SCAN stays 0.88 eV over where it began."], "note_on_the_runs": "A run of rough relaxations has up to four, with the time of all and the steps of the longest.", "run_times": ["rough r²SCAN relaxations of a search, in our DFT code, 59 runs (165 to 166 atoms): 100 to 3,571 s each on 4 vCPUs (AMD EPYC, Intel Xeon).", "relaxations with a learned potential, and not DFT, 2 runs (166 atoms): 7 s each on one shared H100.", "r²SCAN relaxation and single point, in our DFT code, 6 runs (165 to 166 atoms): 254 to 1,225 s each on 8 vCPUs (AMD EPYC, Intel Xeon).", "single points in HSE06, DD-PBE0, HISS, with the search for lower states, in our DFT code, 4 runs (165 to 166 atoms): 49 to 94 s each on one H100.", "HSE06 relaxation and single point, in our DFT code, 4 runs (165 to 166 atoms): 26 to 35 s each on one H100.", "r²SCAN force constants by finite differences, in our DFT code, 3 runs (166 atoms): 324 to 1,261 s each on 8 vCPUs (AMD EPYC, Intel Xeon).", "the molecule H₂ in each method, in our DFT code (2 atoms): 44 s on one H200.", "single points in r²SCAN, HSE06, DD-PBE0, HISS, with the search for lower states, in our DFT code (165 atoms): 149 s on one H100.", "single points in HSE06, with the search for lower states, in our DFT code (165 atoms): 46 s on one H100."]}